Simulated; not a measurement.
{"formula": "NdScO3", "space_group": "Pnma", "property": "lattice thermal conductivity", "of": {"temperature_K": 300}, "method": {"name": "the phonons' Boltzmann equation with three-phonon, four-phonon and isotope scattering, and wave-like tunnelling between branches, on forces from r²SCAN", "program": "Our DFT code, phono3py 4.13 and FourPhonon 1.3, with our own scripts for the force constants", "known_error": "In our test of r²SCAN near 300 K on 44 crystals that are bonded in three dimensions, it lay typically 13% above single crystals' measured values and 50% above polycrystals', and one in ten was off by a factor of 2."}, "notes": ["The conductivity is a mean over directions, for the perfect lattice as it is at 0 K, whether or not that survives to this temperature.", "The force constants were fitted to the forces in 70 randomly displaced supercells, with Born charges found by perturbation theory in our DFT code with r²SCAN.", "The strongest bonds set the cubic forces' share, which says little of a loosely held atom.", "The carriers' medians are weighted by the heat that each mode carries, and that of the free path needn't be the product of the other two. These medians follow whichever modes still carry the heat, so more scattering can raise them.", "Branches are counted from the lowest at each wavevector.", "The phonons' mesh has 315 wavevectors, and a listed mode's share of the heat is that of all its equivalent wavevectors together. The modes nearest Γ also stand for the longer waves that the mesh misses, so their shares, and those of the lowest frequencies, depend on the mesh.", "Tunnelling between branches is in the conductivity, and is left out of the shares of the heat and of the medians.", "The 4f levels of Nd, which scatter phonons and hold heat in a real crystal, are left out.", "An element's sites are numbered in the order in which the structure lists them.", "Wavevectors q are in the reciprocal axes of the conventional cell.", "Our tests of these vibrations against measurement had no crystal with a partly filled 4f shell in the core.", "The remaining notes are on the crystal's structure and ground state.", "Nd is calculated as trivalent, with its 4f electrons held in the core, so their moment and levels are left out. Its PAW file is pslibrary's, regenerated with an added f projector that was set by agreement with VASP.", "The gap in r²SCAN is usually too narrow, but the 4f levels that are left out, above all Pr's and Tb's, can really lie inside a wide gap, and make the real one narrower still."], "structure": {"cell": {"a": 5.8, "b": 8.019, "c": 5.578}, "sites": [["Nd", "4c", 0.0565, 0.25, 0.4844], ["Sc", "4a", 0, 0, 0], ["O", "4c", 0.4603, 0.25, 0.6081], ["O", "8d", 0.2001, 0.5571, 0.699]], "relaxed_in": "r²SCAN", "starting_structure": "a measured one from the Crystallography Open Database"}, "values": {"conductivity_W_per_m_K": 5.2, "conductivity_by_axis_W_per_m_K": {"a": 4.9, "b": 5.0, "c": 5.6}, "isotopically_pure_conductivity_W_per_m_K": 5.2, "conductivity_in_100_nm_grains_W_per_m_K": 3.2, "conductivity_by_axis_within_one_100_nm_grain_W_per_m_K": {"a": 3.0, "b": 3.2, "c": 3.3}, "frequency_below_which_heat_is_carried_in_100_nm_grains_cm-1": {"50%": 70, "90%": 292}, "percent_of_heat_by_the_lowest_three_branches_in_100_nm_grains": 64, "lattice_thermal_diffusivity_mm2_per_s": 2.0, "isochoric_heat_capacity_MJ_per_m3_K": 2.56, "heat_carriers": {"median_free_path_nm": 71, "median_speed_km_per_s": 3.2, "median_lifetime_ps": 19, "percent_of_heat_capacity_that_carries_half_the_heat": 0.36}, "frequency_below_which_heat_is_carried_cm-1": {"50%": 56, "90%": 239}, "percent_of_heat_by_frequency_cm-1": {"0 to 50": 39, "50 to 100": 42, "100 to 150": 5, "150 to 200": 1, "200 to 250": 4, "250 to 300": 3, "300 to 350": 2, "over 350": 4}, "percent_of_heat_by_branch": {"1": 22, "2": 27, "3": 29, "4": 2, "5": 0, "6": 0, "7 to 60": 19}, "modes_that_carry_the_most_heat": [{"branch": 3, "at": "q = (0, 0, 1/9)", "equivalent_wavevectors": 2, "frequency_cm-1": 46, "speed_km_per_s": 6.6, "lifetime_ps": 56, "percent_of_heat": 7.6}, {"branch": 3, "at": "q = (1/7, 0, 0)", "equivalent_wavevectors": 2, "frequency_cm-1": 54, "speed_km_per_s": 5.9, "lifetime_ps": 33, "percent_of_heat": 5.0}, {"branch": 3, "at": "q = (0, 1/5, 1/9)", "equivalent_wavevectors": 4, "frequency_cm-1": 69, "speed_km_per_s": 5.6, "lifetime_ps": 20, "percent_of_heat": 4.3}, {"branch": 2, "at": "q = (1/7, 1/5, 1/9)", "equivalent_wavevectors": 8, "frequency_cm-1": 48, "speed_km_per_s": 3.2, "lifetime_ps": 25, "percent_of_heat": 3.1}, {"branch": 1, "at": "q = (0, 1/5, 0)", "equivalent_wavevectors": 2, "frequency_cm-1": 32, "speed_km_per_s": 3.7, "lifetime_ps": 52, "percent_of_heat": 3.0}, {"branch": 3, "at": "q = (1/7, 0, 1/9)", "equivalent_wavevectors": 4, "frequency_cm-1": 70, "speed_km_per_s": 5.9, "lifetime_ps": 13, "percent_of_heat": 3.0}, {"branch": 2, "at": "q = (0, 0, 1/9)", "equivalent_wavevectors": 2, "frequency_cm-1": 25, "speed_km_per_s": 3.7, "lifetime_ps": 69, "percent_of_heat": 3.0}, {"branch": 3, "at": "q = (0, 1/5, 0)", "equivalent_wavevectors": 2, "frequency_cm-1": 53, "speed_km_per_s": 5.7, "lifetime_ps": 21, "percent_of_heat": 2.9}], "heat_capacity_weighted_anharmonic_linewidth_percent_of_frequency": 2.4, "cubic_forces_at_classical_thermal_displacements_percent_of_harmonic": 14, "four_phonon_percent_of_heat_carrying_phonons_scattering": 11, "tunnelling_percent_of_conductivity": 8}, "ground_state": {"method": "r²SCAN", "program": "our DFT code", "energy_above_hull_meV_per_atom": 0, "magnetic_order_without_4f_moments": "none"}, "notes_on_the_results": {"notes": ["The conductivity would be 12% higher without four-phonon scattering, and unchanged in the relaxation-time approximation.", "Our own correction for the longest sound waves, which phono3py's mesh samples poorly, gives 19% of the conductivity.", "The grains' walls are taken to scatter every phonon. The conductivity in grains includes 0.41 W/(m K) of tunnelling, which was calculated again with the walls' scattering added to the modes' widths. The values by axis within one grain include tunnelling.", "Tunnelling isn't calculated again for the mean values without four-phonon scattering and with one isotope of each element, but is held at 0.41 W/(m K).", "By the fitted force constants, the lowest optical mode at Γ is 92 cm⁻¹, moving the atoms mostly along b, with 82% of its kinetic energy on Nd and 13% on O (12% on O2); and the lowest mode of the waves that double the cell, at q = (0, 1/2, 0), is 72 cm⁻¹, moving the atoms mostly along c, with 70% of its kinetic energy on Nd, 16% on O (12% on O2) and 14% on Sc. A mode can be low because its atoms are heavy, so these shares needn't show which atom is held most loosely.", "A separate calculation of its harmonic spectrum, by frozen waves, found no imaginary mode at its own wavevectors."]}, "run_times": {"this_property": ["Drawing of randomly displaced supercells: 2 s on 4 vCPUs (AMD EPYC).", "Our DFT code, r²SCAN single point, 74 runs: from 9 s (60 atoms, 2×2×2 k-mesh) to 43 s (80 atoms, 2×2×2 k-mesh) on 16 vCPUs (AMD EPYC), summing to 21 min.", "Our DFT code, r²SCAN DFPT permittivity and Born charges with their ground state (20 atoms, 36 k-points, 144-point k-mesh for the field's response in a reduced basis): 2.1 min on 16 vCPUs (AMD EPYC).", "phono3py and FourPhonon, phonon Boltzmann transport with three-phonon scattering and randomly sampled four-phonon processes, after a fit of force constants to given forces (20 atoms, 315 three-phonon q-points): 4.0 min on 16 vCPUs (AMD EPYC).", "Together these used 7.1 vCPU-hours."]}}